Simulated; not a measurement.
{"formula": "Ba2BiFeS5", "space_group": "Pnma", "property": "a calculation that gave no result", "of": "relaxed structure and ground state", "method": {"name": "MS2", "program": "VASP 6.6.1", "in_general": "The crystal is relaxed with density functional theory in VASP, a plane-wave PAW code, using MS2, a meta-GGA functional, with spin. DFT starts from a learned potential's guess (PET-MAD or PET-OMat) where that lies near the starting structure, and from the starting structure too where the guess goes far. A few collinear magnetic orders are tried wherever a moment survives, and the relaxation keeps the starting symmetry unless such an order lowers it. All this is at 0 K, for perfectly ordered crystals, without zero-point energy, spin–orbit coupling, a Hubbard U or long-range dispersion forces. VASP gives the energies, forces and stresses, and our own optimiser moves the atoms and the cell, with the stress corrected for the finite cutoff. In our tests, runs on one structure settled in states up to 0.17 eV per atom apart, and volumes were up to 8% too small."}, "notes": ["Its times may leave out other runs that it had begun."], "structure": {"relaxed_in": null, "starting_structure": "a measured one from the Crystallography Open Database", "before_relaxation": {"space_group": "Pnma", "cell": {"a": 12.121, "b": 8.913, "c": 8.837}, "sites": [["Ba", "8d", 0.1774, 0.0089, 0.1166], ["Bi", "4c", 0.4827, 0.25, 0.9673], ["Fe", "4c", 0.4052, 0.25, 0.3279], ["S", "4c", 0.0054, 0.25, 0.963], ["S", "4c", 0.2249, 0.25, 0.3835], ["S", "4c", 0.2854, 0.25, 0.8737], ["S", "8d", 0.0552, 0.5457, 0.6815]]}}, "notes_on_the_results": {"notes": ["VASP ran short of memory."]}, "run_times": {"this_calculation": ["The learned potential PET-OMat, first guess at the structure, which DFT may not use (36 atoms): 11 s on 4 vCPUs (AMD EPYC).", "VASP, MS2 single point, 16 runs: from 13 min (36 atoms, 18 k-points, light settings) to 1.9 h (72 atoms, 8 k-points, spin-polarised, light settings) on 16 vCPUs, summing to 13 h.", "VASP, MS2 single point, 2 runs (72 atoms, spin-polarised): 55 min (9 k-points, light settings) and 7.5 h (12 k-points) on 32 vCPUs (AMD EPYC).", "The learned potential PET-OMat, finite-difference Hessian to precondition DFT's relaxation (36 atoms): 11 s on 4 vCPUs (AMD EPYC).", "VASP, MS2 relaxation (36 atoms, 18 k-points, spin-polarised, 4 steps): 76 min on 32 vCPUs (AMD EPYC).", "VASP, MS2 single point with band energies, out of memory, 2 runs (72 atoms, 12 k-points, spin-polarised): 2.3 to 2.6 h each on 32 vCPUs (AMD EPYC).", "VASP, check of an input that wasn't run, unfinished: 3 s on 32 vCPUs (AMD EPYC).", "Together these used 671 vCPU-hours."]}}